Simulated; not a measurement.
{"formula": "Ti8VSn2", "space_group": "Immm", "property": "altermagnetism and spin splitting", "method": {"name": "r²SCAN", "program": "dft", "known_error": "Its classing of a given order agreed with a second analysis for all 137 antiferromagnets in our tests, so it is as sure as the calculated order and structure."}, "notes": ["The values leave out spin–orbit coupling.", "The remaining notes are on the crystal's structure and ground state.", "r²SCAN can give a metal moments that are too large, or that the real one lacks, and can choose the wrong order."], "caution": "The crystal's structure or ground state is in some doubt; see the notes after the results.", "values": {"is_altermagnet": false, "largest_spin_moment_within_a_sphere_μB": 1.27}, "structure": {"cell": {"a": 4.739, "b": 6.289, "c": 13.142}, "sites": [["Ti", "4g", 0, 0.2637, 0], ["Ti", "4i", 0, 0, 0.1674], ["Ti", "8l", 0, 0.2229, 0.3719], ["V", "2b", 0, 0.5, 0.5], ["Sn", "4j", 0.5, 0, 0.308]], "relaxed_in": "r²SCAN", "starting_structure": "a calculated one from the Alexandria database"}, "ground_state": {"method": "r²SCAN", "program": "dft", "energy_above_hull_meV_per_atom": 68, "magnetic_order": "antiferromagnetic"}, "notes_on_the_results": {"notes": ["In the calculated order, spins are opposed in all of the Ti2–V pairs at 3.23 Å and in none of the Ti2–Ti2 pairs at 4.40 Å. An element's sites are numbered as they come in the structure. The real crystal's pattern can be another.", "It isn't an altermagnet, since a translation takes one spin's atoms to the other's, which makes the two spins' bands the same at every k-point. None of the orders that were searched is one.", "The remaining notes are on the crystal's structure and ground state.", "In its magnetic order, a distortion shifts atoms by up to 0.01 Å, which is averaged out in the structure that is given."]}}